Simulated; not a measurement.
{"formula": "C2H2BrN3", "space_group": "Pbca", "property": "relaxed structure and formation energy", "method": {"name": "r²SCAN+rVV10", "program": "dft", "known_error": "On molecular and organic crystals with hydrogen in our tests, none with a Hubbard U, it put 14 formation energies 0.1 eV per atom below their measured enthalpies, and made volumes 5% too small, on average. Its competing phases and elements may have used any of our builds. Put on one zero, their energies agreed within 0.13 meV per atom in nine of ten, but about one magnetic run in fifty ended in another state."}, "notes": ["The hull is built from a list of measured and predicted phases of these elements, in the same method. Most of those were relaxed by a learned potential and then loosely by DFT, which in a few left the potential's cell as it was.", "The formation energy leaves out zero-point energy, which matters with so much hydrogen, and in our tests those of compounds rich in N–H bonds lay 0.06 to 0.19 eV per atom below their measured enthalpies.", "The cohesive energy is relative to free atoms, and not to free molecules.", "An organic compound can lie far above the hull and still keep, since its bonds change only over high barriers.", "The groups are judged by their atoms' distances, and leave out bonds to metals.", "A label such as C1 counts that element's sites, in the structure's order.", "The formation energy is relative to graphite, H₂ molecules, N₂ molecules and solid Br₂.", "Our list of phases has no other structure of this formula, so none was compared.", "In a crystal of molecules, the gap in r²SCAN+rVV10 was typically 35 to 45% narrower than by G₀W₀ in our tests."], "values": {"formation_energy_eV_per_atom": 0.05, "energy_above_hull_meV_per_atom": 294, "cohesive_energy_eV_per_atom": 4.44, "band_gap_eV": 4.92, "gap_is_direct": true, "least_direct_gap_eV": 4.92, "density_g_per_cm3": 2.42, "volume_Å3_per_atom": 12.68, "magnetic_order": "none", "covalent_groups_of_non_metals_per_formula_unit": {"C2H2BrN3": 1}, "dimensions_of_bonding": 0, "is_polar": false, "nearest_neighbours_Å": {"H–N": 1.05, "C–H": 1.08, "C–N": 1.32, "C–Br": 1.87}, "neighbours": {"C1": "2 N at 1.32 and 1.35 Å (115° apart) and 1 Br at 1.87 Å", "C2": "1 H at 1.08 Å and 2 N at 1.33 Å (N–C–N 110°)", "H1": "1 C at 1.08 Å", "H2": "1 N at 1.05 Å, facing 1 N at 1.76 Å (N–H···N 164°)", "N1": "1 C at 1.32 Å and 1 N at 1.36 Å (C–N–N 102°)", "N2": "2 C at 1.33 and 1.35 Å (103° apart)", "N3": "1 H at 1.05 Å, 1 C at 1.33 Å and 1 N at 1.36 Å (C–N–N 110°)", "Br": "1 C at 1.87 Å"}, "lowest_mixture_of_other_formulas": [{"formula": "N2", "space_group": "P4_2/mnm", "share_of_atoms": 0.312, "formation_energy_eV_per_atom": -0.047, "structure_is_from": "the Materials Project"}, {"formula": "NH4Br3", "space_group": "Pnma", "share_of_atoms": 0.25, "formation_energy_eV_per_atom": -0.467, "structure_is_by_analogy": true}, {"formula": "C", "share_of_atoms": 0.25}, {"formula": "NH4Br", "space_group": "P-43m", "share_of_atoms": 0.188, "formation_energy_eV_per_atom": -0.6, "structure_is_from": "the Materials Project"}], "energy_above_that_mixture_meV_per_atom": 294}, "measured": ["Measured at an unlisted temperature: a = 8.210 Å, b = 9.940 Å and c = 10.638 Å (Claramunt et al., New Journal of Chemistry, 2001; COD 7051152). The relaxed volume is 6.5% smaller. In the measured cell, the relaxed fractional coordinates put every atom but H within 0.11 Å of its measured place, and every H within 0.36 Å. A measured place of H is often rough, above all where it was found with X-rays, which hardly see H and put it too near the atom that it is bonded to.", "Measured: volume 13.56 Å³/atom (296 K, diffraction)."], "structure": {"cell": {"a": 7.872, "b": 9.873, "c": 10.443}, "sites": [["C", "8c", 0.1398, 0.1027, 0.3858], ["C", "8c", 0.2206, 0.5471, 0.5478], ["H", "8c", 0.1503, 0.5469, 0.6365], ["H", "8c", 0.2446, 0.1667, 1.0025], ["N", "8c", 0.1422, 0.5306, 0.8788], ["N", "8c", 0.2221, 0.1565, 0.4871], ["N", "8c", 0.2335, 0.564, 0.9843], ["Br", "8c", 0.0312, 0.2107, 0.2643]], "relaxed_in": "r²SCAN+rVV10", "before_relaxation": {"source": "a measured one from the Crystallography Open Database", "space_group": "Pbca", "cell": {"a": 8.21, "b": 9.94, "c": 10.638}, "sites": [["C", "8c", 0.1385, 0.1038, 0.3826], ["C", "8c", 0.2288, 0.5524, 0.5414], ["H", "8c", 0.1701, 0.5542, 0.6146], ["H", "8c", 0.2377, 0.1345, 0.9898], ["N", "8c", 0.1458, 0.5273, 0.8745], ["N", "8c", 0.213, 0.1594, 0.4826], ["N", "8c", 0.2324, 0.5578, 0.9791], ["Br", "8c", 0.0318, 0.209, 0.2626]]}}, "notes_on_the_results": {"notes": ["DFT reaches this structure both by itself and after a learned potential has taken the relaxation's first steps. No distortion of lower symmetry was looked for, except any that an order of spins or orbitals brings, so the crystal may be unstable against one.", "Its volume ends 6% smaller than in the measured structure from which it began. The calculation leaves out thermal and zero-point expansion.", "The strongest bonds, judged by their lengths, form separate C₂H₂N₃Br groups, and the shortest contact between those is H–N at 1.76 Å. Between atoms other than H it is N–N at 2.78 Å.", "The relaxed crystal is itself among the listed phases, and the Materials Project or the COD lists a sample in its space group.", "No moments survive from a start with parallel spins.", "The band gap is direct, at Γ."]}, "run_times": {"relaxation_and_ground_state": ["The learned potential PET-MAD, first guess at the structure, which DFT may not use (64 atoms): 29 s on 4 vCPUs (AMD EPYC).", "r²SCAN+rVV10 single point, 2 runs (64 atoms, 3×3×3 k-mesh, spin-polarised): 11 to 13 s each on 16 vCPUs (AMD EPYC).", "r²SCAN+rVV10 relaxation, 4 runs (64 atoms): from 9 s (12 k-points, 5 steps) to 36 s (8 k-points, 10 steps) on 16 vCPUs, summing to 1.7 min.", "r²SCAN+rVV10 single point with band energies, 2 runs (64 atoms, 3×3×3 k-mesh): 15 s (bands at 4 k-points) and 1.8 min (bands at 47 k-points) on 16 vCPUs (Intel Xeon).", "Together these used 68 vCPU-minutes."]}}